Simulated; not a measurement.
{"defect": "a dangling bond on Si, backed by two Si and one O", "passivant": "NH₂", "place": "0.5 Å into the Si from interface 4, the lower (001) face of Si under SiO₂", "stack": "HfO₂/SiO₂ on Si(001)", "series": ["one dangling bond's passivants (at H114, a dangling bond on Si, backed by two Si and one O) in a stack of HfO₂/SiO₂ on Si(001), by the passivant", "NH₂ on the dangling bonds in a stack of HfO₂/SiO₂ on Si(001)", "NH₂, at the dangling bond that H114 leaves in a stack of HfO₂/SiO₂ on Si(001), and in stacks of the same bonding, by the channel's share of Ge"], "model": "The clean cell has 289 atoms and is 10.9 × 10.9 Å in the plane. It repeats 16 Å of Si, 6 Å of amorphous SiO₂, 10 Å of amorphous HfO₂ and 6 Å of amorphous SiO₂, with no vacuum. The cell is a periodic stack of 16 Å of Si(001), at its own r²SCAN lattice in the plane, and 10 Å of amorphous HfO₂, of about 9.5 g/cm³, with 6 Å of amorphous SiO₂ between them on each side. The channel's two faces have 24 Si–O and 4 Si–H bonds, and 2 Si–Si between their own atoms. The film has just enough oxygen to close every shell. The learned potentials NEP89 and PET-MAD melted the film and cooled it over about 160 ps, with restraints that kept the faces' chosen bonds, the layers and a small dipole, and kept it from crystallising. It was chosen from several such quenches for a clean gap and a weak field in the channel, in r²SCAN. r²SCAN made and undid 24 defects in it, to let it settle, and relaxed its atoms and its period. A real interface has many local structures, and this is only one model.", "method": "Plane-wave PAW DFT in our DFT code, with waves that fade out about a cutoff of 510 eV and end at 561, the one k-point (¼, ¼, ¼) and 0.01 eV of Gaussian smearing. The meta-GGA r²SCAN and the screened hybrid HSE06 each relaxed all the atoms, at a fixed lattice. The learned potential PET-MAD, which knows no charge, relaxed 10 starts of the bare defect and 62 with the passivant, and proposed their forms. Rough neutral single points, and then the relaxed states' orbitals, suggested which charges could be stable with the Fermi level between about -1.6 and 2.7 eV on HSE06's scale below. No charge past ±4 was tried, nor past ±2 in a cell that differs from the clean one only by an O atom or an added H. r²SCAN relaxed the likeliest forms, and any that were built by rule, with the charge +1, 0 or −1 when bare and 0 with the passivant. In each charge that the passivated one held, it also relaxed any new form among the lowest two that another learned potential found from those forms and 32 or more distortions. For the passivated defect that search had two rounds, whose starts and forms are counted together, repeats included. The second had more and other distortions, and handed up to twice as many forms to r²SCAN. HSE06 relaxed the lowest of them, and further starts. Each charge's lowest state was then solved again with a free spin and a search for lower electronic states. A charge counts only if it stays at the defect, and its periodic images are removed by this study's own solution of Komsa and Pasquarello's model for layered dielectrics. The single points are only of the charges that HSE06 holds. So small a cell can't show a shallow level. A layer's band edges are calculated apart, in the same functional on a k-mesh, and lined up by the potential at its inner atoms. They are the bulk material's, and lack a thin layer's confinement, though a monolayer's are those of the lone sheet. A crystal's have r²SCAN's shift from spin–orbit coupling, which nothing else has, and a glass's lie in the tails of its bands. No energy has vibrations or temperature.", "known_errors": "Against 10 measured activation energies of H₂'s reaction with dangling bonds and of the H's loss, with zero-point terms, HSE06 was 0.35 eV off on average (16% of their size). That missed our marks, but beat predicting no change between like cases. The others' mean misses were: HISS 0.36 eV (17%), r²SCAN 0.39 eV (18%). At the Si and Ge of a channel, its barriers counted from H₂ in the gas were on average 0.33 eV too low (21%), and its energies to free an H atom 0.48 eV too high (18%). Some of the measured barriers count from H₂ dissolved in the oxide, which could move that first error by 0.1 eV (6%) either way. Those are all in Si, SiGe, SiC or SiO₂, and no other material's, passivant's or step's energy was checked. r²SCAN's anharmonic X–H stretches were on average 2.6% from 12 measured ones, some of them on free surfaces. That failed our check, as it did no better between like cases than predicting no change. Against 10 measured levels of dangling bonds at Si and SiC under SiO₂, HSE06 was 0.58 eV off on average (28% of the gap). That failed our check, as it did no better between like cases than predicting no change. On Si its +1/0 levels were on average 0.31 eV too low (28%), and its 0/−1 levels 0.13 eV too high (12%). On SiC those of a C adatom over a second-layer C, which may not be the measured centre, were 2.01 eV too high (62%). Against 46 measured levels of main-group defects in bulk crystals, placed in the middle of such stacks' channels, HSE06 gave a value for 43, and was 0.13 eV off on average (7% of the gap). That missed our marks, but beat predicting no change between like cases. Against 24 measured levels of transition metals placed likewise, HSE06 was 0.18 eV off on average (13% of the gap). That passed our check. Against 9 measured levels in insulators, which are less surely assigned, HSE06 gave a value for 7, and was 0.54 eV off on average (8% of the insulator's calculated gap), mostly too low. That missed our marks, but beat predicting no change between like cases. Against 36 measured valence offsets at insulators, HSE06 was 0.73 eV off on average (36% of their size), mostly too low. That missed our marks, but beat predicting no change between like cases. HSE06's isotropic hyperfine couplings were a median of 22% from 9 measured ones. That missed our marks, but beat predicting no change between like cases. This stack's HSE06 barrier for holes from Si into amorphous SiO₂, as a mean over its interfaces, is 0.61 eV (14%) under the median of 4 laboratories' measurements. This stack's HSE06 barrier for holes from amorphous HfO₂ into amorphous SiO₂, as a mean over its interfaces, is 0.54 eV (53%) under the median of 2 laboratories' measurements. This stack's HSE06 barrier for electrons from the valence edge of Si into amorphous SiO₂, as a mean over its interfaces, is 0.63 eV (15%) under the median of 2 laboratories' measurements. A 4×4 k-mesh moved r²SCAN's formation energies of seven defects by up to 0.03 eV (about 1%) in a stack on Si that is 12 Å wide, and a Si vacancy's by 0.18 eV (about 5%) in one of 11 Å. The search for forms had one round unless the method says two, and it can miss a lower one, above all in a glass. After one round, a harder search put some charge over 0.1 eV lower in r²SCAN in 18 of 70 random defects, by 0.55 eV on average (19% of those formation energies) and up to 1.3. After two, a third round did so in 8 of 50 others, by 0.47 eV on average (23% of those formation energies) and up to 1.0. A state with fewer than two unpaired electrons had our DFT code's light search for lower electronic states, and its standard one lowered none of 180 such states. In 139 defects, VASP's r²SCAN levels on the same structures differed by 0.02 eV on average (0.8% of the first layer's HSE06 gap). In 73 cases drawn at random, a wider search from another seed found a passivated form over 0.1 eV lower in r²SCAN for 21, by up to 3.44 eV (74% of its binding energy). In 69 cases, VASP's r²SCAN binding energy on the same structures differed by 0.03 eV on average (0.5%).", "notes": ["The stack was built round an H atom at this site, so a larger passivant may have less room than one that was there as the insulator grew.", "In each charge the search preferred forms in which the passivant stays as a cap on that atom. One with other bonds can be lower.", "With the passivant: No other charge was run, as no form had an orbital at the defect that could take one in that range. This cell can't show a shallow level.", "With the passivant: The defect may have further levels in its own layer's wider gap, since a charge whose orbital lies in the bands of Si can't be kept on it here.", "With the passivant: In charge 0 it lies 0.8 Å into the amorphous SiO₂ from interface 4, the lower (001) face of Si under SiO₂."], "conventions": "Edges, levels and orbitals count from each functional's own valence edge of Si, where that layer comes nearest to the bare defect. A built-in field makes that edge vary with depth, which moves any energy that changes the charge. A binding energy is what it takes to remove the passivant, and a reaction energy is negative where passivation gives energy off. An energy at an edge or at mid-gap has the Fermi level there in Si, and each defect in its lowest held charge. Atoms keep their numbers in the clean stack, added ones follow those, and z runs across the layers. Each near atom is at its periodic image nearest the defect, so a bond may cross the cell's edge. An IAO charge is an atom's charge in our DFT code's intrinsic atomic orbitals.", "band_edges_eV": {"HSE06": {"Si": {"valence": 0.0, "conduction": 1.13}, "amorphous HfO₂": {"valence": -3.22, "conduction": 2.34}, "amorphous SiO₂": {"valence": -3.77, "conduction": 3.7}}, "HISS": {"Si": {"valence": 0.0, "conduction": 1.41}, "amorphous HfO₂": {"valence": -3.63, "conduction": 2.73}, "amorphous SiO₂": {"valence": -4.29, "conduction": 4.25}}, "TASK": {"Si": {"valence": 0.0, "conduction": 1.0}, "amorphous HfO₂": {"valence": -2.97, "conduction": 2.35}, "amorphous SiO₂": {"valence": -3.56, "conduction": 4.93}}, "r²SCAN": {"Si": {"valence": 0.0, "conduction": 0.76}, "amorphous HfO₂": {"valence": -2.72, "conduction": 1.73}, "amorphous SiO₂": {"valence": -3.18, "conduction": 3.18}}, "G₀W₀ from HSE06, in the bulk crystal, on HSE06's scale, with no like correction to the defect's levels": {"known_error": "G₀W₀'s edges aren't shown to be better than the hybrids'. It has no vertex terms or vibrations, its gap of Si is 1.41 eV, or 26% over the 1.12 measured at room temperature, and a start from r²SCAN made seven crystals' gaps 6 to 15% narrower.", "Si": {"valence": -0.55, "conduction": 0.86}}}, "binding_energy_eV": {"against a free NH₂ radical": {"with both in charge 0": {"HSE06": 4.27, "HISS": 4.37, "r²SCAN": 4.29}, "at the valence edge": {"HSE06": 4.03, "HISS": 4.02, "r²SCAN": 4.29}, "at mid-gap": {"HSE06": 4.27, "HISS": 4.37, "r²SCAN": 4.29}, "at the conduction edge": {"HSE06": 4.24, "HISS": 4.37, "r²SCAN": 4.29}}}, "reaction_energy_at_mid-gap_eV": {"exchanging atoms with N₂ molecules and H₂ molecules": {"HSE06": -2.79, "HISS": -3.02, "r²SCAN": -2.81}, "from NH₃, giving off 1/2 H₂": {"HSE06": -1.68, "HISS": -1.79, "r²SCAN": -1.82}}, "effect on the gap of Si": {"bare, it has a deep level in the gap; with the passivant, it is neutral across the gap": ["HSE06", "HISS"], "bare, it is neutral across the gap; with the passivant, it is neutral across the gap": ["r²SCAN"]}, "lowest_held_charges_as_the_Fermi_level_rises_through_that_gap": {"bare": {"HSE06": ["+1", "0", "−1"], "HISS": ["+1", "0"], "TASK": ["0", "−1"], "r²SCAN": ["0"]}, "passivated": {"HSE06": ["0"], "HISS": ["0"], "r²SCAN": ["0"]}}, "charge_transition_levels_eV": {"bare": {"+1/0": {"HSE06": 0.24, "HISS": 0.35, "TASK": -0.19, "r²SCAN": -0.03}, "0/−1": {"HSE06": 1.09, "HISS": 1.45, "TASK": 0.81, "r²SCAN": 0.84}}, "passivated": "No deep level was found."}, "agreement_of_the_functionals": {"spread_of_the_binding_energy_at_mid-gap": "0.10 eV, or 2% of HSE06's binding energy", "all_give_the_reaction_with_the_elements_one_sign": true, "all_give_one_effect_on_the_gap": false}, "bare_at_mid-gap_in_HSE06": [{"charge": "0", "net_spin_moment_mu_B": 1, "atoms": [{"atom": "Si4", "bonds_angstrom": {"O110": 1.639, "Si10": 2.335, "Si15": 2.344}, "bond_angles_degrees": [103.5, 103.7, 115.3], "iao_charge": 0.53, "iao_charge_in_the_clean_stack": 0.7}], "largest_move_of_a_host_atom_angstrom": {"within 5 Å": 0.03, "beyond": 0.01}, "hirshfeld_spins": {"Si4": 0.59}, "hyperfine_couplings_MHz": [{"atom": "Si4", "isotope": "Si-29", "isotropic": -445.8, "principal_values": [-576.1, -382.0, -379.4]}, {"atom": "Si15", "isotope": "Si-29", "isotropic": -39.5, "principal_values": [-52.4, -34.1, -32.2]}, {"atom": "Si10", "isotope": "Si-29", "isotropic": -35.4, "principal_values": [-52.0, -27.9, -26.2]}, {"atom": "O110", "isotope": "O-17", "isotropic": -28.4, "principal_values": [-45.4, -20.3, -19.6]}], "localised_orbitals": [{"eV": -0.21, "spin": "up", "filling": 1.0, "share_on_the_near_atoms": 0.72, "largest_shares": {"Si4": 0.39, "Si10": 0.07, "Si15": 0.07}}, {"eV": 1.5, "spin": "down", "filling": 0.0, "share_on_the_near_atoms": 0.47, "largest_shares": {"Si4": 0.22, "Si10": 0.05, "Si15": 0.05}}], "included_correction_for_periodic_images_eV": 0.0}], "passivated_in_HSE06": [{"charge": "0", "net_spin_moment_mu_B": 0, "atoms": [{"atom": "N290", "bonds_angstrom": {"H291": 1.006, "H292": 1.006, "Si4": 1.695}, "bond_angles_degrees": [111.5, 122.4, 122.5], "iao_charge": -0.95}, {"atom": "H291", "bonds_angstrom": {"N290": 1.006}, "iao_charge": 0.31}, {"atom": "H292", "bonds_angstrom": {"N290": 1.006}, "iao_charge": 0.32}, {"atom": "Si4", "bonds_angstrom": {"O110": 1.633, "N290": 1.695, "Si10": 2.342, "Si15": 2.348}, "bond_angles_degrees": [101.9, 102.7, 111.6, 111.8, 113.3, 114.4], "iao_charge": 0.99, "iao_charge_in_the_clean_stack": 0.7}], "new_bonds_angstrom": {"Si4–N290": 1.7, "N290–H291": 1.01, "N290–H292": 1.01}, "largest_move_of_a_host_atom_angstrom": {"within 5 Å": 0.08, "beyond": 0.04}, "localised_orbitals": [{"eV": -2.45, "spin": "both", "filling": 1.0, "share_on_the_near_atoms": 0.36, "largest_shares": {"N290": 0.2}}], "included_correction_for_periodic_images_eV": 0.0, "near_atoms_angstrom": {"N290": [0.02, 0.01, -0.17], "H291": [-0.21, 0.91, -0.55], "H292": [0.92, -0.3, -0.49], "Si4": [-0.73, -0.62, 1.21], "O110": [-1.84, -1.75, 0.83], "O115": [2.3, 2.11, -0.08], "Si15": [0.79, -1.81, 2.55], "Si10": [-2.0, 0.93, 2.41], "O152": [0.31, 2.86, -1.59], "Si185": [1.94, 2.56, -1.57], "O199": [2.37, 1.38, -2.57], "O155": [-2.5, -1.99, -2.3], "Si7": [2.37, -3.03, 1.32], "O108": [3.47, -1.87, 1.03], "O117": [1.96, -3.63, -0.14], "O109": [-1.96, 3.61, 0.97], "Si3": [-2.85, -2.97, 1.21], "O177": [3.34, -2.13, -1.86], "Si228": [-0.79, 4.07, -1.74], "Si257": [2.58, -3.55, -1.64], "O194": [-2.41, 3.8, -1.78], "Si19": [-3.31, -0.47, 3.81], "Si20": [-0.5, -3.2, 3.94]}}], "hydrogen's_vibrations_in_r²SCAN": {"charge": "0", "stretches_with_only_that_bond's_atoms_moving_per_cm": [{"bond": "N290–H292", "length_angstrom": 1.009, "with_H": {"harmonic": 3594, "anharmonic_fundamental": 3451}, "with_D": {"harmonic": 2626, "anharmonic_fundamental": 2549}}]}, "run_times": ["r²SCAN relaxation in our DFT code, 8 runs (288 to 289 atoms): 156 to 419 s each on 16 vCPUs (AMD EPYC).", "search of the defect's forms with the learned potential PET-MAD, 3 runs (288 to 291 atoms): 217 to 776 s each on 16 vCPUs (AMD EPYC).", "r²SCAN single point with a search for lower states in our DFT code, 4 runs (288 to 289 atoms): 178 to 236 s each on 32 vCPUs (AMD EPYC).", "r²SCAN rough single points on the proposed forms in our DFT code, 4 runs (288 to 291 atoms): 101 to 321 s each on 16 vCPUs (AMD EPYC, Intel Xeon).", "HSE06 relaxation in our DFT code (289 atoms): 481 s on 32 vCPUs (AMD EPYC).", "HSE06 single point with a search for lower states in our DFT code, 3 runs (288 to 291 atoms): 65 to 75 s each on one H100.", "HSE06 relaxation in our DFT code, 2 runs (288 atoms): 23 s each on one H200.", "HSE06 relaxation in our DFT code, 2 runs (288 to 291 atoms): 25 to 43 s each on one H100.", "HSE06 single point with a search for lower states in our DFT code, 2 runs (288 atoms): 70 s each on one H200.", "HISS single point with a search for lower states in our DFT code, 4 runs (288 to 289 atoms): 90 to 111 s each on one H200.", "TASK single point with a search for lower states in our DFT code, 4 runs (288 to 289 atoms): 183 to 395 s each on 32 vCPUs (AMD EPYC).", "r²SCAN relaxation in our DFT code, 9 runs (291 atoms): 15 to 33 s each on one H100.", "relaxations with a learned potential, and not DFT, 2 runs (291 atoms): 11 to 14 s each on one shared H100.", "r²SCAN single point with a search for lower states in our DFT code (291 atoms): 31 s on one H100.", "HISS single point with a search for lower states in our DFT code (291 atoms): 100 s on one H100.", "r²SCAN displacements of hydrogen in our DFT code (291 atoms): 833 s on 16 vCPUs (Intel Xeon 6975P-C)."]}